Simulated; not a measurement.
{"formula": "NbCoRhGa", "space_group": "F-43m", "property": "Bader charges", "method": {"name": "r²SCAN, with Bader's analysis of the density", "program": "our DFT code", "known_error": "In our tests on over 100 crystals, our DFT code's and VASP's mean charges of an element differed by 0.01 e in the median, and by about 0.3 e at most, in perchlorates, where our DFT code's match a calculation with all the electrons."}, "notes": ["A Bader charge is not an oxidation state: in a salt it's usually smaller, and in an alloy it also counts how the atoms share the space.", "Our own script averages the atoms' charges, and gives any maximum of the density on a bond between two like atoms of a non-metal or metalloid to those atoms.", "Electrons between the atoms, as in an electride, count as an atom's unless the density has a maximum there.", "The remaining notes are on the crystal's structure and ground state.", "r²SCAN puts the magnetic metals Cr, Fe and Co too low in energy beside many of their compounds, so one that has been made can seem unstable, most of all where that element is among its competing phases.", "r²SCAN can give a metal moments that are too large, or that the real one lacks, and can choose the wrong order."], "structure": {"cell": {"a": 6.1}, "sites": [["Nb", "4a", 0, 0, 0], ["Co", "4c", 0.25, 0.25, 0.25], ["Rh", "4d", 0.75, 0.75, 0.75], ["Ga", "4b", 0.5, 0.5, 0.5]], "relaxed_in": "r²SCAN", "starting_structure": "a calculated one from the Open Quantum Materials Database"}, "values": {"mean_charges_e": {"Nb": 1.24, "Co": -0.22, "Rh": -1.18, "Ga": 0.15}, "mean_basin_volumes_Å3": {"Nb": 13.1, "Co": 12.7, "Rh": 18.0, "Ga": 13.0}}, "ground_state": {"method": "r²SCAN", "program": "our DFT code", "energy_above_hull_meV_per_atom": 26, "magnetic_order": "ferromagnetic"}, "run_times": {"this_property": ["Our DFT code, r²SCAN single point with Bader charges (4 atoms, 16×16×16 k-mesh, spin-polarised): 2.0 min on 4 vCPUs (Intel Xeon)."]}}